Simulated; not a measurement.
{"what": "the Si 2p and O 1s XPS lines at a defect", "defect": "a vacancy of O", "place": "4.4 Å into the amorphous SiO₂ from interface 1, 4H-SiC(11-20) under SiO₂", "stack": "SiO₂ on 4H-SiC(11-20)", "series": ["XPS lines: the O vacancy in a stack of SiO₂ on 4H-SiC(11-20), by its depth at interface 1, 4H-SiC(11-20) under SiO₂"], "model": "The clean cell has 247 atoms and is 10.7 × 10.1 Å in the plane. It repeats 15 Å of 4H-SiC and 11 Å of amorphous SiO₂, with no vacuum. In the plane the 4H-SiC has r²SCAN's lattice constant (a = 3.078 Å). The film is one small, fully bonded network of about 2.2 g/cm³, which stands in for the glass. Interface 1 has seven Si–O, four C–Si and three C–O bonds to the film. Interface 2 has seven Si–O, five C–Si and two C–O bonds to the film. The cell is one of 48 networks that were annealed by switching bonds under a model of springs, with four H atoms on chosen sorts of site. The learned potential PET-MAD relaxed the lowest, and r²SCAN chose among eight for a low energy, a clean gap, a small field in the channel and a usual density. The cell was aged until 47 anneals and pushes with PET-MAD proposed nothing that r²SCAN put 0.01 eV lower. r²SCAN then relaxed its atoms and its period. A real interface has many local structures, and this is only one.", "method": "XPS binding energies by ΔSCF in VASP 6.6.1, with plane waves to 420 eV and PAW potentials, in the screened hybrid HSE06, the meta-GGA r²SCAN and the GGA PBEsol, each self-consistent. A binding energy is the total energy with one core electron taken from one atom, less the ground state's, with the atoms held. The valence electrons relax about the hole. The hole is spherical and has no spin, and the other core electrons are frozen, so there are no multiplets, spin–orbit splittings, satellites or widths. The structures were relaxed beforehand in our DFT code's HSE06. The runs have the one k-point (¼, ¼, ¼). The electron leaves the cell, and the hole's periodic images are removed by this study's own solution of Komsa and Pasquarello's model, with the layers' calculated optical permittivities. That leaves a lone hole at its nearest interface, with the thick layer on each side going on for ever, and with any layer of under 8.5 Å between them as it is. No layer has free carriers. The defect has the lowest form that a search found near its site, from starts that were built by rule or proposed by learned potentials. It's named as it was built, and its bonds show what it became. Only a few of the added and near atoms have a hole. Most near ones were picked for a bond to an added atom or for the largest change of their potential in our DFT code, so they aren't typical. Each charge has the spin that a search for lower electronic states found in our DFT code, and keeps it with the hole. Of the charges that stayed at the defect, those given are up to three that HSE06 has lowest as the Fermi level crosses the gap of 4H-SiC, with the one at its top, and the neutral one of a bare O vacancy. None under −4 was tried, and those over +4 only for some impurities and added protons. The defect's own images are removed by that model too, with static permittivities, and its cell is lined up with the clean stack at the far atoms. The PAW files are C, H, O and Si_GW. VASP's warning from BRMIX comes once, as a charged cell's run starts from neutral atoms' densities, and is harmless there. Where mixing didn't settle, a run went on by direct minimisation, and any error from FEXCP is that first try's.", "known_errors": "Against measurements, this study's HSE06 values (r²SCAN's at metals) were off on average by 0.32 eV (28.4%) in 55 shifts of atoms at interfaces or defects (with the right sign in 50 of the 51 of 0.3 eV or more), 0.33 eV (12.1%) in 16 shifts between layers (with the right sign in 16 of the 16 of 0.3 eV or more) and 0.42 eV (42% of a typical shift of 1 eV) in 38 lines counted from another element's or from a metal's Fermi level. Our marks are 25% with nine right signs in ten for each of the first two groups, and 0.5 eV for the third. By those, the first misses. Without GeO₂'s values, whose miss led us to change Ge's PAW file, the first group was 0.29 eV (26.6%) off, and the first misses. 49 more measured values have no calculated one. A measured peak's assignment to a bonding is itself often inferred, and some were measured on another shell, as Ga's and Ge's 3d. Of the shifts in the first two groups, Si's 36 were 0.20 eV (10.8%) off; O's 12 were 0.50 eV (32.1%) off. As a test of the frozen core, HSE06's shifts between gas molecules were set against all-electron ΔSCF in PySCF: Si 2p was, on average over 5 shifts, 0.26 eV (12%) too large; O 1s was, on average over 15 shifts, 0.02 eV (1%) off. In r²SCAN, a cell of twice the area moved six shifts in three clean stacks by up to 0.04 eV (4% of a shift of 1 eV), and a 4 × 4 mesh of k-points by up to 0.01. A shift between two layers includes this model's interface dipole. Its error can only be judged from the band offsets, which have the functional's own error too. Over this study's defects the size checks average 0.02, 0.03 and 0.07 eV at charges 0, ±1 and ±2 (about 9, 3 and 6% of the initial-state changes), though far-reaching forms have none. At ±3 and ±4, where few have one, the correction for the defect's images averages 0.4 eV (25%). No higher charge has one, so those are the least sure. ", "conventions": "A shift is positive where the binding energy is higher, and counts from a layer's mean line in the clean stack: Si 2p from that of the 4H-SiC and O 1s from that of the amorphous SiO₂. A mean line is that of the layer's regular inner atoms, with their mean initial state and the mean screening of up to three of them. A shift's initial-state part is that of the core's Kohn–Sham level in the ground state, and its final-state part is the rest, which comes from how the hole is screened. Each binding energy is calculated as a difference from the same line in a gas, and put on an absolute scale by the measured Si 2p at 107.3 eV in SiH₄ (as given in Ozaki, arXiv:1607.05544, 2016) and O 1s at 539.9 eV in H₂O (as given in Huang, J. Chem. Theory Comput., 20, 7990, 2024). A shift uses no measured value. The valence edge of 4H-SiC is its bulk's, at the layer's middle in the clean stack, in each functional's own bands, and a crystal's includes spin–orbit coupling. Its distance from this cell's last filled level is our DFT code's, with r²SCAN's for PBEsol. A measurement from the Fermi level is higher by that level's height over the edge. An IAO charge is an atom's charge in our DFT code's intrinsic atomic orbitals, in HSE06, without the hole. Atoms keep their numbers in the clean stack. A depth counts from the plane that divides two layers, which an interface's own atoms can lie on either side of. Both interfaces are 4H-SiC(11-20) under SiO₂. Added atoms follow the last. A change is an atom's binding energy with the defect, less its own in the clean stack. Places in Å count from the defect's centre, with z across the layers. A size check is what a cell of twice the area, relaxed again, would add to a line's initial-state part, going by the potential at that atom in our DFT code's HSE06. The values don't include it.", "mean_lines_of_the_clean_stack": [{"line": "Si 2p", "layer": "4H-SiC", "inner_atoms": 48, "of_which_a_hole_counts_in_the_mean": 1, "shift_eV": "the zero", "Si 2p binding energy from the valence edge of 4H-SiC, eV": {"HSE06": 99.23, "r²SCAN": 99.61, "PBEsol": 99.81}, "standard_deviation_of_their_initial_state_shifts_in_PBEsol_eV": 0.04, "slope_of_the_layer's_initial_state_shifts_along_z_in_PBEsol_eV_per_nm": -0.04, "part of the line that is screening by the other layers, in the continuum model, eV": 0.04}, {"line": "Si 2p", "layer": "amorphous SiO₂", "inner_atoms": 14, "of_which_a_hole_counts_in_the_mean": 3, "shift_eV": {"HSE06": 2.46, "r²SCAN": 2.53, "PBEsol": 2.36}, "Si 2p binding energy from the valence edge of 4H-SiC, eV": {"HSE06": 101.69, "r²SCAN": 102.14, "PBEsol": 102.17}, "standard_deviation_of_their_initial_state_shifts_in_PBEsol_eV": 0.17, "slope_of_the_layer's_initial_state_shifts_along_z_in_PBEsol_eV_per_nm": -0.17, "part of the line that is screening by the other layers, in the continuum model, eV": -0.17}, {"line": "O 1s", "layer": "amorphous SiO₂", "inner_atoms": 26, "of_which_a_hole_counts_in_the_mean": 3, "shift_eV": "the zero", "O 1s binding energy from the valence edge of 4H-SiC, eV": {"HSE06": 530.8, "r²SCAN": 531.32, "PBEsol": 531.57}, "standard_deviation_of_their_initial_state_shifts_in_PBEsol_eV": 0.13, "slope_of_the_layer's_initial_state_shifts_along_z_in_PBEsol_eV_per_nm": -0.17, "part of the line that is screening by the other layers, in the continuum model, eV": -0.19}], "the_same_atoms_in_the_clean_stack": [{"atom": "Si176", "place": "4.6 Å into the amorphous SiO₂ from interface 1", "bonds_angstrom": {"O204": 1.586, "O240": 1.607, "O219": 1.612, "O217": 1.613}, "iao_charge": 1.85, "Si 2p shift, eV": {"HSE06": 2.39, "r²SCAN": 2.47, "PBEsol": 2.29}, "parts_of_PBEsol's_shift_eV": {"initial_state": 0.66, "final_state": 1.63}}, {"atom": "Si177", "place": "5.0 Å into the amorphous SiO₂ from interface 1", "bonds_angstrom": {"O204": 1.577, "O233": 1.593, "O231": 1.608, "O227": 1.611}, "iao_charge": 1.85, "Si 2p shift, eV": {"HSE06": 2.19, "r²SCAN": 2.27, "PBEsol": 2.11}, "parts_of_PBEsol's_shift_eV": {"initial_state": 0.45, "final_state": 1.66}}, {"atom": "O240", "place": "4.0 Å into the amorphous SiO₂ from interface 1", "bonds_angstrom": {"Si176": 1.607, "Si167": 1.616}, "bond_angles_degrees": [147], "iao_charge": -0.93, "O 1s shift, eV": {"HSE06": -0.13, "r²SCAN": -0.13, "PBEsol": -0.12}, "parts_of_PBEsol's_shift_eV": {"initial_state": -0.05, "final_state": -0.07}}], "with_the_defect": [{"charge": "0", "net_spin_moment_mu_B": 0, "Fermi levels at which our DFT code's HSE06 has it lowest of the charges that stayed at the defect, in eV over the valence edge of 4H-SiC where that layer comes nearest, in a gap of 3.13 eV": [0.0, 3.13], "place": "4.4 Å into the amorphous SiO₂ from interface 1", "new_bonds_angstrom": {"Si176–Si177": 2.35}, "atoms_with_a_hole": [{"atom": "Si176", "which": "1.3 Å from the defect's centre", "place": "4.8 Å into the amorphous SiO₂ from interface 1", "bonds_angstrom": {"O240": 1.613, "O217": 1.624, "O219": 1.633, "Si177": 2.354}, "iao_charge": 1.42, "Si 2p shift, eV": {"HSE06": 1.91, "r²SCAN": 1.95, "PBEsol": 1.85}, "parts_of_PBEsol's_shift_eV": {"initial_state": 0.61, "final_state": 1.24}, "change_eV": {"HSE06": -0.47, "r²SCAN": -0.52, "PBEsol": -0.44}, "parts_of_PBEsol's_change_eV": {"initial_state": -0.05, "final_state": -0.39}, "size_check_eV": 0.0}, {"atom": "Si177", "which": "1.3 Å from the defect's centre", "place": "5.1 Å into the amorphous SiO₂ from interface 1", "bonds_angstrom": {"O233": 1.62, "O227": 1.621, "O231": 1.633, "Si176": 2.354}, "iao_charge": 1.38, "Si 2p shift, eV": {"HSE06": 1.7, "r²SCAN": 1.73, "PBEsol": 1.66}, "parts_of_PBEsol's_shift_eV": {"initial_state": 0.41, "final_state": 1.25}, "change_eV": {"HSE06": -0.49, "r²SCAN": -0.54, "PBEsol": -0.45}, "parts_of_PBEsol's_change_eV": {"initial_state": -0.04, "final_state": -0.41}, "size_check_eV": -0.01}, {"atom": "O240", "which": "2.0 Å from the defect's centre", "place": "4.1 Å into the amorphous SiO₂ from interface 1", "bonds_angstrom": {"Si167": 1.608, "Si176": 1.613}, "bond_angles_degrees": [164], "iao_charge": -0.93, "O 1s shift, eV": {"HSE06": -0.16, "r²SCAN": -0.15, "PBEsol": -0.15}, "parts_of_PBEsol's_shift_eV": {"initial_state": 0.08, "final_state": -0.23}, "change_eV": {"HSE06": -0.03, "r²SCAN": -0.02, "PBEsol": -0.03}, "parts_of_PBEsol's_change_eV": {"initial_state": 0.13, "final_state": -0.16}, "size_check_eV": 0.02}], "near_atoms_angstrom": {"Si176": [0.55, -1.06, 0.39], "Si177": [-0.25, 1.13, 0.68], "O240": [-0.65, -1.87, -0.34], "O233": [0.39, 2.19, -0.36], "O219": [1.96, -1.18, -0.42], "O231": [-1.86, 1.43, 0.67], "O217": [0.78, -1.74, 1.84], "O227": [0.08, 1.46, 2.23], "Si167": [-2.05, -2.57, -0.69], "O207": [-3.33, -1.64, -0.4], "Si170": [0.85, 3.71, -0.66], "Si173": [1.36, 1.9, 3.09], "Si187": [3.24, -2.16, -0.66], "Si171": [-2.59, 2.51, 1.65], "O241": [-0.68, -0.95, -3.87], "O209": [2.23, 0.59, 3.4], "O191": [-1.98, -2.82, -2.28]}, "PBEsol's initial-state changes of the near atoms' lines, with no hole, eV": {"Si176 2p": -0.05, "Si177 2p": -0.04, "O240 1s": 0.13, "O233 1s": 0.22, "O219 1s": 0.08, "O231 1s": 0.03, "O217 1s": -0.02, "O227 1s": -0.07, "Si167 2p": -0.02, "O207 1s": -0.1, "Si170 2p": 0.1, "Si173 2p": -0.08, "Si187 2p": 0.0, "Si171 2p": 0.04, "O241 1s": -0.01, "O209 1s": -0.05, "O191 1s": -0.04}}], "agreement_of_the_functionals_on_the_changes": {"margin": 0.1, "all methods": {"on_each_atom's_sign": {"agree": 2, "disagree": 0, "too_close_to_tell": 1}, "on_each_pair's_order": {"agree": 2, "disagree": 0, "too_close_to_tell": 1}}, "r²SCAN against HSE06": {"on_each_atom's_sign": {"agree": 2, "disagree": 0, "too_close_to_tell": 1}, "on_each_pair's_order": {"agree": 2, "disagree": 0, "too_close_to_tell": 1}, "mean_difference": -0.03, "mean_absolute_difference_as_percent_of_the_mean_size": 11.1, "mean_absolute_difference_in_changes_between_atoms_as_percent_of_their_mean_size": 13.0}, "PBEsol against HSE06": {"on_each_atom's_sign": {"agree": 2, "disagree": 0, "too_close_to_tell": 1}, "on_each_pair's_order": {"agree": 2, "disagree": 0, "too_close_to_tell": 1}, "mean_difference": 0.0233, "mean_absolute_difference_as_percent_of_the_mean_size": 7.1, "mean_absolute_difference_in_changes_between_atoms_as_percent_of_their_mean_size": 8.7}}, "median minutes for one hole on 32 CPUs, with each functional starting from the last one's orbitals": {"PBEsol": 2.3, "r²SCAN": 3.0, "HSE06": 13.6}, "run_times": ["single points of the ground state in VASP, in PBEsol, then r²SCAN, then HSE06, 2 runs (246 to 247 atoms): 1,082 to 1,606 s each on 32 vCPUs (AMD EPYC).", "single points with a core hole in VASP, in PBEsol, then r²SCAN, then HSE06, 13 runs (246 to 247 atoms): 836 to 1,412 s each on 32 vCPUs (AMD EPYC, Intel Xeon)."]}